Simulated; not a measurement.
{"property": "energy of a planar fault", "host": "GaAs", "host_structure": "wurtzite", "fault": "prismatic stacking fault on (1 1 -2 0), with a shift of 1/2[1 -1 0 1]", "series": ["The prismatic stacking fault on (1 1 -2 0), with a shift of 1/2[1 -1 0 1] in wurtzite crystals", "Planar faults in wurtzite GaAs"], "definition": "The energy is the excess over the perfect crystal, for each unit of the fault's area.", "method": "r²SCAN, with plane waves and PAW, in a periodic cell of 60 atoms with no vacuum, and one fault in its 30 Å. The learned potential PET-MAD relaxed 4 shaken starts, and 4 in cells doubled in the plane. r²SCAN relaxed the ideal structure, the potential's lowest and a shake of the best, with the atoms and the cell's third vector free. No atom was added or removed. The plane waves faded out smoothly about a cutoff of 390 eV, with Gaussian smearing of 0.01 eV, and energies are taken to zero width. It was relaxed on 4×4×1 k-points, and its energy is on 7×7×1 (generalised). The DFT code's search for lower electronic states ran on each final structure, and included magnetic ones. HSE06, PBEsol and LDA repeated it as single points on r²SCAN's structures, at 300, 300 and 300 eV. The structures were scaled by 0.998 for PBEsol and 0.989 for LDA, which brings the pure host to that functional's own volume. HSE06 took the coarser mesh, and its energies add r²SCAN's change from that to the finer one. TASK gave band edges alone. There is no spin–orbit coupling, and no vibration or temperature. Neighbours are listed out to 2.99 Å, or to 1.22 times the nearest one's distance if that is more.", "known_errors": "Boundaries of this sort haven't been checked against measurements. Cells half as long again moved 14 faults' energies by 1.2 mJ/m² (0.5%) on average, and at most by 9 (2.5%). A search with about three times the starts changed none of 19 boundaries drawn at random.", "fault_energy_mJ_per_m2": {"r2SCAN": 457, "HSE06": 440, "PBEsol": 409, "LDA": 447}, "agreement": "The methods agree on the sign. They span 48, or 11% of their mean size.", "band_edges": {"about": "These are one-electron levels of the repeated cell, with no exciton. Each shift is from the perfect crystal's edge, aligned by the atoms' potentials midway between faults, and a narrowing over the gap means that the bands overlap. r²SCAN looked for the edges at the crystal's valleys and along lines of the plane's zone, and the other functionals took its best k-points, which are in the cell's first two reciprocal vectors. A share is a level's within 4 Å of a fault's middle, where 27% of the atoms lie. A level that the fault binds weakly or repels depends on the faults' spacing. A shift away from the gap comes from the repetition, and a lone fault has none. Against 12 measured falls of an exciton's energy at stacking faults, HSE06's narrowing had a median error of 23% (0.03 eV). It was within 15% for six of seven faults in 4H-SiC and 78% too large for the (4,1) fault, and 31 to 52% too small in GaN, ZnO and GaAs. Other boundaries' levels weren't checked. Cells half as long again moved five narrowings by 0.02 eV (14%) on average, and more than doubled 3C-SiC's, which is polar.", "HSE06": {"perfect_gap_eV": 1.349, "narrowing_eV": 0.03, "last_filled_level": {"shift_eV": 0.032, "share_near_a_fault": 0.39, "k_in_the_plane": [0.0, 0.0]}, "first_empty_level": {"shift_eV": 0.002, "share_near_a_fault": 0.25, "k_in_the_plane": [0.0, 0.0]}}, "r2SCAN": {"perfect_gap_eV": 0.964, "narrowing_eV": 0.031, "last_filled_level": {"shift_eV": 0.033, "share_near_a_fault": 0.39, "k_in_the_plane": [0.0, 0.0]}, "first_empty_level": {"shift_eV": 0.002, "share_near_a_fault": 0.26, "k_in_the_plane": [0.0, 0.0]}}, "TASK": {"perfect_gap_eV": 1.675, "narrowing_eV": 0.037, "last_filled_level": {"shift_eV": 0.044, "share_near_a_fault": 0.42, "k_in_the_plane": [0.0, 0.0]}, "first_empty_level": {"shift_eV": 0.006, "share_near_a_fault": 0.25, "k_in_the_plane": [0.0, 0.0]}}, "agreement_on_the_narrowing": "The methods agree on the sign. They span 0.007, or 21% of their mean size."}, "at_the_fault_r2SCAN": {"energy_for_each_cell_of_the_plane_meV": 1301.3, "area_of_that_cell_ang2": 45.59, "on_the_coarser_mesh_mJ_per_m2": 460, "expansion_along_the_normal_ang": 0.24, "nearest_inequivalent_atoms": [{"element": "Ga", "height_ang": -5.15, "neighbours_ang": "2 As at 2.447, 1 As at 2.454, 1 As at 2.461", "bader_charge_e": 0.78}, {"element": "Ga", "height_ang": -3.16, "neighbours_ang": "2 As at 2.428, 1 As at 2.448, 1 As at 2.456", "bader_charge_e": 0.78}, {"element": "As", "height_ang": -3.16, "neighbours_ang": "1 Ga at 2.428, 1 Ga at 2.436, 2 Ga at 2.448", "bader_charge_e": -0.77}, {"element": "As", "height_ang": -1.17, "neighbours_ang": "1 Ga at 2.429, 1 Ga at 2.462, 1 Ga at 2.468, 1 Ga at 2.491", "bader_charge_e": -0.78}, {"element": "As", "height_ang": 1.11, "neighbours_ang": "1 Ga at 2.429, 1 Ga at 2.462, 1 Ga at 2.468, 1 Ga at 2.491", "bader_charge_e": -0.78}, {"element": "Ga", "height_ang": 1.17, "neighbours_ang": "1 As at 2.436, 1 As at 2.462, 1 As at 2.468, 1 As at 2.491", "bader_charge_e": 0.77}, {"element": "Ga", "height_ang": 3.1, "neighbours_ang": "2 As at 2.428, 1 As at 2.448, 1 As at 2.456", "bader_charge_e": 0.78}, {"element": "As", "height_ang": 3.1, "neighbours_ang": "1 Ga at 2.428, 1 Ga at 2.436, 2 Ga at 2.448", "bader_charge_e": -0.77}, {"element": "As", "height_ang": 5.08, "neighbours_ang": "2 Ga at 2.449, 1 Ga at 2.456, 1 Ga at 2.461", "bader_charge_e": -0.78}, {"element": "Ga", "height_ang": 5.09, "neighbours_ang": "2 As at 2.447, 1 As at 2.454, 1 As at 2.461", "bader_charge_e": 0.78}]}, "starts_on_the_coarser_mesh_r2SCAN": [{"start": "the ideal structure", "atoms": 60, "energy_mJ_per_m2": 460, "sideways_move_from_the_ideal_ang": 0.01, "ended": "as the one given"}, {"start": "the potential's lowest", "atoms": 60, "energy_mJ_per_m2": 460, "sideways_move_from_the_ideal_ang": 0.0}, {"start": "a shake of the best", "atoms": 60, "energy_mJ_per_m2": 460, "sideways_move_from_the_ideal_ang": 0.01}], "perfect_crystal_r2SCAN": {"space_group": "P6_3mc (186)", "unstrained_cell_to_which_the_indices_refer": {"a_ang": 3.994, "b_ang": 3.994, "c_ang": 6.589, "alpha": 90.0, "beta": 90.0, "gamma": 120.0}, "bulk_modulus_at_fixed_shape_and_sites_GPa": 72, "unstrained_gap_eV": 0.96, "atoms": [{"element": "Ga", "neighbours_ang": "3 As at 2.451, 1 As at 2.463", "bader_charge_e": 0.78}, {"element": "As", "neighbours_ang": "3 Ga at 2.451, 1 Ga at 2.463", "bader_charge_e": -0.78}]}, "structure_r2SCAN": {"space_group": "Aem2 (39)", "cell_ang": [[6.589, 0.0, 0.0], [0.0, 6.919, 0.0], [-3.294, 0.0, 30.198]], "atoms_ang": ["Ga -0.005 1.151 0.901", "Ga 3.289 5.768 0.901", "As 4.121 1.155 0.901", "As 0.826 5.764 0.901", "Ga -0.005 4.609 2.898", "Ga 3.289 2.309 2.898", "As 4.121 4.615 2.899", "As 0.826 2.303 2.899", "Ga -0.006 1.148 4.895", "Ga 3.288 5.771 4.895", "As 4.120 1.158 4.896", "As 0.825 5.760 4.896", "Ga -0.008 4.603 6.892", "Ga 3.287 2.315 6.892", "As 4.118 4.622 6.895", "As 0.823 2.297 6.895", "Ga -0.013 1.128 8.884", "Ga 3.282 5.790 8.884", "As 4.115 1.172 8.894", "As 0.821 5.746 8.894", "Ga -0.021 4.561 10.874", "Ga 3.273 2.358 10.874", "As 4.121 4.633 10.872", "As 0.826 2.285 10.872", "Ga -0.008 1.061 12.805", "Ga 3.287 5.858 12.805", "As 4.127 1.258 12.865", "As 0.833 5.660 12.865", "Ga 3.287 1.061 15.202", "Ga -0.008 5.858 15.202", "As 0.833 1.258 15.142", "As 4.127 5.660 15.142", "Ga 3.273 4.561 17.133", "Ga -0.021 2.358 17.133", "As 0.826 4.633 17.135", "As 4.121 2.285 17.135", "Ga 3.282 1.128 19.123", "Ga -0.013 5.790 19.123", "As 0.821 1.172 19.113", "As 4.115 5.746 19.113", "Ga 3.287 4.603 21.115", "Ga -0.008 2.315 21.115", "As 0.823 4.622 21.112", "As 4.118 2.297 21.112", "Ga 3.288 1.148 23.112", "Ga -0.006 5.771 23.112", "As 0.825 1.158 23.111", "As -2.469 5.760 23.111", "Ga 3.289 4.609 25.109", "Ga -0.005 2.309 25.109", "As 0.826 4.615 25.108", "As -2.468 2.303 25.108", "Ga 3.289 1.151 27.106", "Ga -0.005 5.768 27.106", "As 0.826 1.155 27.106", "As -2.468 5.764 27.106", "Ga 3.289 4.611 29.103", "Ga -0.005 2.308 29.103", "As 0.827 4.614 29.103", "As -2.468 2.305 29.103"]}, "run_times": ["r²SCAN relaxation of the perfect crystal, in the DFT code (4 atoms): 16 s on 8 vCPUs (AMD EPYC).", "a search of a boundary's structures on the learned potential PET-MAD (60 atoms): 37 s on 16 vCPUs (AMD EPYC).", "r²SCAN relaxation of a fault, with single points of it and of the perfect crystal, in the DFT code (60 atoms): 1,450 s on 16 vCPUs (Intel Xeon).", "HSE06 single points on r²SCAN's structures, in the DFT code (60 atoms): 2,301 s on 16 vCPUs (Intel Xeon).", "PBEsol search for the perfect crystal's volume, in the DFT code (4 atoms): 12 s on 8 vCPUs (Intel Xeon).", "PBEsol single points on r²SCAN's structures, in the DFT code (60 atoms): 488 s on 16 vCPUs (Intel Xeon).", "LDA search for the perfect crystal's volume, in the DFT code (4 atoms): 10 s on 8 vCPUs (Intel Xeon).", "LDA single points on r²SCAN's structures, in the DFT code (60 atoms): 145 s on 16 vCPUs (AMD EPYC).", "TASK single points on r²SCAN's structures, in the DFT code (60 atoms): 727 s on 16 vCPUs (AMD EPYC 9755)."]}